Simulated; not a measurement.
{"formula": "C4H5ON2I", "space_group": "P-1", "property": "electric field gradients and quadrupole couplings", "method": {"name": "r²SCAN+rVV10", "program": "dft", "known_error": "In our tests on 74 crystals, 83 quadrupole couplings of various elements lay typically 10% from the measured ones, and within 25% four times in five, though small ones can be far off."}, "notes": ["The gradients are for atoms at rest. Vzz is the tensor's principal value of largest size. A coupling is the size of eQVzz/h, for the isotope's tabulated quadrupole moment Q (Stone, IAEA, INDC(NDS)-0833, 2021). A site's number counts its element's sites in the structure's order.", "Spin–orbit coupling is left out, which can move the gradients at and beside I. In our tests it moved some heavy elements' by next to nothing, and Bi's in Bi₂Se₃ by over half.", "Our tests had no ²H, and no ¹⁴N in a molecule. Where water or a CH₃, NH₃ or NH₄ group turns, a measured coupling is an average, and can be far smaller.", "The remaining notes are on the crystal's structure and ground state.", "In a crystal of molecules, the gap in r²SCAN+rVV10 was typically 35 to 45% narrower than by G₀W₀ in our tests."], "values": {"sites": {"C1": {"Vzz_1e21_V_per_m2": 2.54, "asymmetry": 0.05}, "C2": {"Vzz_1e21_V_per_m2": -3.38, "asymmetry": 0.22}, "C3": {"Vzz_1e21_V_per_m2": 2.03, "asymmetry": 0.45}, "C4": {"Vzz_1e21_V_per_m2": 1.14, "asymmetry": 0.14}, "H1": {"Vzz_1e21_V_per_m2": 2.78, "asymmetry": 0.03, "isotope": "2H", "quadrupole_coupling_size_MHz": 0.192, "highest_NQR_line_MHz": 0.145}, "H2": {"Vzz_1e21_V_per_m2": 3.1, "asymmetry": 0.19, "isotope": "2H", "quadrupole_coupling_size_MHz": 0.214, "highest_NQR_line_MHz": 0.171}, "H3": {"Vzz_1e21_V_per_m2": 2.85, "asymmetry": 0.04, "isotope": "2H", "quadrupole_coupling_size_MHz": 0.197, "highest_NQR_line_MHz": 0.149}, "H4": {"Vzz_1e21_V_per_m2": 2.69, "asymmetry": 0.03, "isotope": "2H", "quadrupole_coupling_size_MHz": 0.186, "highest_NQR_line_MHz": 0.141}, "H5": {"Vzz_1e21_V_per_m2": 3.74, "asymmetry": 0.17, "isotope": "2H", "quadrupole_coupling_size_MHz": 0.259, "highest_NQR_line_MHz": 0.205}, "O": {"Vzz_1e21_V_per_m2": 17.4, "asymmetry": 0.49, "isotope": "17O", "quadrupole_coupling_size_MHz": 10.8, "highest_NQR_line_MHz": 3.09}, "N1": {"Vzz_1e21_V_per_m2": 13.1, "asymmetry": 0.09, "isotope": "14N", "quadrupole_coupling_size_MHz": 6.49, "highest_NQR_line_MHz": 5.01}, "N2": {"Vzz_1e21_V_per_m2": -8.79, "asymmetry": 0.34, "isotope": "14N", "quadrupole_coupling_size_MHz": 4.35, "highest_NQR_line_MHz": 3.63}, "I": {"Vzz_1e21_V_per_m2": 116, "asymmetry": 0.03, "Vzz_axis": "towards a neighbouring C", "isotope": "127I", "quadrupole_coupling_size_MHz": 1927, "highest_NQR_line_MHz": 578}}}, "structure": {"cell": {"a": 6.323, "b": 7.299, "c": 7.372, "alpha": 97.22, "beta": 98.32, "gamma": 113.52}, "sites": [["C", "2i", 0.0456, 0.1006, 0.2596], ["C", "2i", 0.1228, 0.0947, 0.7798], ["C", "2i", 0.2516, 0.094, 0.36], ["C", "2i", 0.3738, 0.1888, 0.8754], ["H", "2i", 0.3941, 0.1509, 1.0137], ["H", "2i", 0.4022, 0.7769, 0.5081], ["H", "2i", 0.4473, 0.354, 0.8902], ["H", "2i", 0.477, 0.1333, 0.7957], ["H", "2i", 0.5022, 0.3799, 0.3818], ["O", "2i", 0.0303, 0.2149, 0.7108], ["N", "2i", 0.2106, 0.9048, 0.3765], ["N", "2i", 0.4608, 0.2551, 0.4394], ["I", "2i", 0.0067, 0.3571, 0.2083]], "relaxed_in": "r²SCAN+rVV10", "starting_structure": "a measured one from the Crystallography Open Database"}, "ground_state": {"method": "r²SCAN+rVV10", "program": "dft", "energy_above_hull_meV_per_atom": 380, "magnetic_order": "none"}, "notes_on_the_results": {"notes": ["By Löwdin's projections, I's p orbital along the axis of Vzz holds 1.05 electrons, and the two across it 1.94 each on average. These counts move charge from anions to cations, so they compare only between sites with like neighbours, and to about 0.03 electron. In our tests such counts followed large changes of a gradient, but not always those of about 10%.", "The remaining notes are on the crystal's structure and ground state.", "Its volume ends 6% smaller than in the measured structure from which it began. The calculation leaves out thermal and zero-point expansion."]}, "run_times": {"this_property": ["r²SCAN+rVV10 single point with electric field gradients (26 atoms, 140 k-points): 14 s on 16 vCPUs (AMD EPYC).", "r²SCAN+rVV10 single point (26 atoms, 140 k-points): 13 s on 16 vCPUs (AMD EPYC).", "Together these used 7.2 vCPU-minutes."]}}